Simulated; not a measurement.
{"formula": "Sr2MgMoO6", "space_group": "C2/m", "property": "effective masses", "method": {"name": "r²SCAN without spin–orbit coupling or phonons, as the bare bands' conductivity masses, averaged over each edge's carriers at 300 K", "program": "The DFT code and BoltzTraP2 26.3.1", "known_error": "In our tests against HSE06 with spin–orbit coupling, r²SCAN's mean masses were 8% off for the electrons of 12 semiconductors and 13% off for the holes of nine, which were mostly too light."}, "notes": ["A carrier's mass is the harmonic mean over directions.", "The distance to the next band is the least at one k-point, among the states within 0.1 eV of the edge.", "Coordinates of k are in the reciprocal axes of the conventional cell.", "The remaining notes are on the crystal's structure and ground state.", "A measured crystal that otherwise matches it is reported with a distortion to a lower symmetry, which the calculated one lacks.", "The gap in r²SCAN is typically 20 to 30% too narrow, by our tests."], "values": {"electron_mass_mₑ": 1.3, "electron_masses_by_direction_mₑ": {"along b": 1.1, "at 2° from c": 1.1, "at 2° from the normal to the bc plane": 2.1}, "electron_density_of_states_mass_mₑ": 2.3, "effective_density_of_conduction_states_at_300_K_per_cm3": 8.9e+19, "conduction_bottom_at": "zone-boundary point k = (1, 0, 0)", "distance_to_the_next_conduction_band_eV": 0.52, "hole_mass_mₑ": 2.2, "hole_masses_by_direction_mₑ": {"along b": 1.6, "along c": 1.7, "normal to the bc plane": 6.9}, "hole_density_of_states_mass_mₑ": 6.2, "effective_density_of_valence_states_at_300_K_per_cm3": 3.9e+20, "valence_top_at": "near k = (0.47, 0, 0)", "distance_to_the_next_valence_band_eV": 0.03}, "structure": {"cell": {"a": 9.658, "b": 5.576, "c": 5.609, "beta": 125.44}, "sites": [["Sr", "4i", 0.2502, 0, 0.7479], ["Mg", "2a", 0, 0, 0], ["Mo", "2d", 0, 0.5, 0.5], ["O", "4i", 0.2593, 0, 0.2112], ["O", "8j", 0.025, 0.2582, 0.2849]], "relaxed_in": "r²SCAN", "starting_structure": "a calculated one from the Alexandria database"}, "ground_state": {"method": "r²SCAN", "program": "dft", "energy_above_hull_meV_per_atom": 0, "magnetic_order": "none"}, "run_times": {"this_property": ["r²SCAN single point with band energies, 2 runs (10 atoms, 4×4×4 k-mesh): 6 s (bands at 1 k-point) and 15 s (bands at 121 k-points) on 4 vCPUs (AMD EPYC).", "r²SCAN single point with band energies, 4 runs (10 atoms, 4×4×4 k-mesh): from 6 s (bands at 264 k-points) to 8 s (bands at 320 k-points) on 16 vCPUs (AMD EPYC), summing to 30 s.", "BoltzTraP2, band interpolation and Boltzmann transport (10 atoms, 9 bands, 647 irreducible k-points): 12 s on 4 vCPUs (Intel Xeon).", "Together these used 10 vCPU-minutes."]}}